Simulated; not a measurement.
{"material": "Cmcm Pd₃Te₂(010) on P4/mmm CoPt(100)", "family": "joints between two conductors", "design": {"substrate": "CoPt", "film": "Pd3Te2", "fit": 1}, "method": "One abrupt interface between two stoichiometric slabs in vacuum, at 0 K, with the film strained to the substrate. Indices are on the axes of each space group's standard setting. Each crystal was relaxed beforehand in r²SCAN+rVV10 in VASP. The learned potential PET-MAD ranked its faces and endings, and with D3 chose the arrangement, and but for magnetic metals and some other magnets set the film's thinning and inner displacements and each slab's far face, which DFT holds as they are. r²SCAN+rVV10 in our DFT code (PAW, 480 eV, dipole correction) relaxed up to 6 Å on each side of the interface, and the same atoms of each slab alone, for up to three pairs of endings. The values are those of the pair with the highest work of separation less the cost of its two cuts, which is the potential's less what the bare slabs gain in DFT.", "check_against_measurements": {"summary": "The works were compared with published values for 30 pairs. The 6 pairs of solid elements, whose values rest on estimated surface energies, were 0.27 J/m² off (root mean square), but the 24 of a metal on a carbide, nitride or boride, mostly measured as liquid drops and then raised by 28% (the median by which the solid metals' calculated surface energies exceed their liquids' measured surface tensions), were 1.3 J/m² too high on average, and their differences hardly beat predicting none (1.15 against 1.26 J/m²). The work functions of 41 faces, nearly all of elements, were 0.31 eV off, and 0.11 eV too low on average. Works between other compounds, and the distance, are unchecked. About a fifth of the library was added after this comparison: most of its magnets, ordered alloys and semimetals, every crystal of over 24 atoms, and those with Pr, Nd or a noble gas.", "properties": {"work of separation": {"bar": "missed, with an error in a change of 1.18 J/m², against a bar of 0.45 and 1.44 for predicting no change", "least_change_taken_as_resolved": "1.45 J/m²"}, "contact potential": {"bar": "missed, with an error in a change of 0.41 eV, against a bar of 0.30 and 0.82 for predicting no change", "least_change_taken_as_resolved": "0.45 eV"}}}, "warnings": ["Nothing tests how far the two crystals would react in time, or whether this interface could be grown. Other faces, endings or oxygen contents can give very different values."], "substrate": {"formula": "CoPt", "space_group": "P4/mmm", "lattice_lengths_A": [2.672, 2.672, 3.711], "face": "(100)", "cells_in_the_ending": 1, "outer_planes_before_relaxing": "Co, Pt at 1.3 Å, Co at 2.7 Å", "on_the_relaxed_bare_face": "each element's outermost atom lies at a depth of 0.0 Å for Co and 1.0 Å for Pt", "bare_work_function_eV": 4.49}, "film": {"formula": "Pd3Te2", "space_group": "Cmcm", "lattice_lengths_A": [3.875, 12.691, 7.969], "face": "(010)", "cells_in_the_ending": 1, "outer_planes_before_relaxing": "Pd₂, Te₂ at 1.1 Å, Pd₂ at 2.2 Å", "on_the_relaxed_bare_face": "each element's outermost atom lies at a depth of 0.0 Å for Pd and 0.6 Å for Te", "note": "The lattice lengths are the unstrained crystal's, and the bare levels the strained film's.", "bare_work_function_eV": 4.64}, "fit": "1 cell of Pd₃Te₂(010) on 3 of CoPt(100), with [100] along [001], in 29.7 Å² and 50 atoms; the film is strained by +0.6% and −4.2% in the plane and +2.5% along its normal", "values": {"work_of_separation_J_per_m2": 2.79, "shortest_distance_across_A": 2.69, "contact_potential_eV": 0.15}, "standard_errors": {}, "definitions": {"work_of_separation_J_per_m2": "The energy to part the interface into two relaxed slabs, with the film still strained.", "shortest_distance_across_A": "The shortest distance between an atom of the substrate and one of the film.", "contact_potential_eV": "The film's work function less the substrate's, on the bare faces that join."}, "search": ["the learned potential PET-MAD, with D3's dispersion, relaxed 48 placings of 6 pairs of endings, and has a work of separation of 3.82 J/m² for this one", "CoPt ends, before relaxing and in one cell of its face, in Co, Pt at 1.3 Å, Co at 2.7 Å", "Pd₃Te₂ ends, before relaxing and in one cell of its face, in Pd₂, Te₂ at 1.1 Å, Pd₂ at 2.2 Å", "CoPt's (100) is (110) on the fcc-like axes that are often used for it", "the potential has no spin, and was given Ni in place of Co", "in the search, ferromagnetic CoPt kept its bulk's structure throughout"], "other_endings": ["in the same DFT with CoPt ending in Pt, Co at 1.3 Å, Pt at 2.7 Å, which ranks 0.10 J/m² behind: contact potential −0.08 eV and work of separation 2.98 J/m², with a bare work function of 4.73 eV for CoPt and Pd–Pt nearest across (its joined cell's furthest atom, of Te, moved 0.39 Å)", "in the same DFT with Pd₃Te₂ ending in Pd, Te₂ at 0.4 Å, Pd at 0.8 Å, Pd₂ at 2.5 Å, which ranks 0.55 J/m² behind: contact potential +0.32 eV and work of separation 2.24 J/m², with a bare work function of 4.81 eV for Pd₃Te₂ and Te–Co nearest across (its joined cell's furthest atom, of Pd, moved 1.29 Å; less sure, for a rearranged joined cell)"], "bonding": "shortest distance across 2.69 Å (Pd–Co, the film's atom first); contacts within 1.17 times their covalent radii and 0.7 Å of both atoms' shortest: Pd–Co 26.9 per nm² at 2.69–2.78 Å, Pd–Pt 6.7 per nm² at 2.72 Å, Te–Co 16.8 per nm² at 2.82–2.94 Å, Te–Pt 3.4 per nm² at 3.03 Å", "structure": {"cell_A": [[0.0, 3.711, 0.0], [-8.016, 0.0, 0.0], [0.0, 0.0, 38.4]], "symbols": "Pt Co Pt Co Pt Co Pt Co Pt Co Pt Co Pt Co Pt Co Pt Co Pt Co Pt Co Pt Co Pt Co Pt Co Pt Co Pd Te Te Pd Pd Pd Te Te Pd Pd Pd Te Te Pd Pd Pd Te Te Pd Pd", "substrate_atoms": 30, "positions_from_the_learned_potential_A": [[-4.01, 1.86, 7.08], [-5.34, 0.0, 8.42], [-4.01, 1.86, 9.75], [-5.34, 0.0, 11.09], [-4.01, 1.86, 12.42], [-5.34, 0.0, 13.76], [-4.01, 1.86, 15.09], [-5.34, 0.0, 16.43], [-4.01, 1.86, 17.77], [-5.34, 0.0, 19.1], [-1.34, 1.86, 7.08], [-2.67, 0.0, 8.42], [-1.34, 1.86, 9.75], [-2.67, 0.0, 11.09], [-1.34, 1.86, 12.42], [-2.67, 0.0, 13.76], [-1.34, 1.86, 15.09], [-2.67, 0.0, 16.43], [-1.34, 1.86, 17.77], [-2.67, 0.0, 19.1], [-6.68, 1.86, 7.08], [0.0, 0.0, 8.42], [-6.68, 1.86, 9.75], [0.0, 0.0, 11.09], [-6.68, 1.86, 12.42], [0.0, 0.0, 13.76], [-6.68, 1.86, 15.09], [0.0, 0.0, 16.43], [-6.68, 1.86, 17.77], [0.0, 0.0, 19.1], [-1.33, 1.88, 31.32], [-7.35, 0.02, 31.19], [-3.32, 0.02, 31.2], [-5.33, 1.87, 30.58], [-2.84, 1.88, 29.04], [-7.83, 1.88, 29.03], [-5.33, 1.87, 27.97], [-1.32, 0.02, 27.76], [-3.86, 0.01, 26.71], [-6.8, 0.03, 26.71], [-1.32, 0.02, 25.08], [-7.4, 1.87, 24.54], [-3.26, 1.87, 24.55], [-5.33, 0.01, 24.32], [-2.76, 0.01, 22.5], [-7.92, 0.02, 22.49], [-5.34, 0.0, 21.69], [-1.33, 1.84, 20.55], [-3.93, 1.86, 20.5], [-6.76, 1.86, 20.5]], "relaxed_positions_A": [[-4.01, 1.86, 7.08], [-5.34, 0.0, 8.42], [-4.01, 1.86, 9.75], [-5.34, 0.0, 11.09], [-4.01, 1.86, 12.42], [-5.34, 0.0, 13.76], [-4.01, 1.86, 15.08], [-5.35, 0.0, 16.36], [-4.01, 1.86, 17.74], [-5.34, 0.0, 18.94], [-1.34, 1.86, 7.08], [-2.67, 0.0, 8.42], [-1.34, 1.86, 9.75], [-2.67, 0.0, 11.09], [-1.34, 1.86, 12.42], [-2.67, 0.0, 13.76], [-1.33, 1.86, 15.1], [-2.67, 0.0, 16.37], [-1.34, 1.86, 17.78], [-2.68, 0.0, 18.98], [-6.68, 1.86, 7.08], [0.0, 0.0, 8.42], [-6.68, 1.86, 9.75], [0.0, 0.0, 11.09], [-6.68, 1.86, 12.42], [0.0, 0.0, 13.76], [-6.68, 1.86, 15.08], [-0.0, 0.0, 16.37], [-6.68, 1.86, 17.74], [0.0, 0.0, 18.98], [-1.32, 1.87, 31.38], [-7.34, 0.02, 31.25], [-3.32, 0.02, 31.26], [-5.33, 1.87, 30.64], [-2.84, 1.87, 29.1], [-7.82, 1.87, 29.09], [-5.33, 1.87, 28.03], [-1.32, 0.02, 27.82], [-3.86, 0.0, 26.77], [-6.8, 0.02, 26.77], [-1.32, 0.02, 25.13], [-7.39, 1.87, 24.62], [-3.27, 1.87, 24.62], [-5.33, 0.02, 24.39], [-2.76, 0.01, 22.55], [-7.92, 0.01, 22.55], [-5.34, 0.0, 21.75], [-1.33, 1.86, 20.81], [-3.94, 1.86, 20.46], [-6.74, 1.86, 20.46]], "largest_force_eV_per_A": 0.019}, "run_times": ["structure search with the learned potential PET-MAD and D3 (50 atoms): 167 s on 16 vCPUs (AMD EPYC).", "r²SCAN+rVV10 relaxation of a slab in our DFT code, 7 runs (20 to 50 atoms): 18 to 587 s each on 16 vCPUs (AMD EPYC, Intel Xeon).", "r²SCAN+rVV10 single point of a slab in our DFT code, 7 runs (20 to 50 atoms): 23 to 808 s each on 16 vCPUs (AMD EPYC, Intel Xeon)."]}